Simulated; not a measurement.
{"series": "Capture at the (-1/-2) level of Re on a cation's site, in several hosts", "what_changes": "the host", "about": "These values are gathered from the members' own records, and the series may have further members that aren't given here. A pair of members is compared in the methods that have both. The methods disagree on it if two put it in opposite orders, each by more than any stated margin, and it's otherwise too close to tell if one is within that margin. Signs are counted likewise. A percentage is null where the mean size is within the margin. Agreement between methods doesn't show that they're right.", "quantities": [{"quantity": "the level above the valence band, in eV", "methods_and_checks": ["DFT, in supercells of 120 to 224 sites, with the screened hybrid HSE06, r²SCAN with 1/ε∞ of exact exchange (DD-r²SCAN), the middle-range hybrid HISS and plain r²SCAN. Each has its own band edges and its own curves, along the line between the two charges' minima. A small v is a vacancy. HSE06's levels passed their lab check, missing 55 measured ones, mostly in Si, Ge and GaN, by 0.13 eV on average (10% of the gap), while HISS's and r²SCAN's failed it. HSE06's differences within a host missed by 0.14 eV, nearly their own mean size, its only three in oxides were about 0.4 eV too shallow, and no gate oxide or silicon nitride was checked."], "members": [{"member": "Re_Hf in monoclinic HfO₂", "note": "-2 is never the stable charge. Its own record has further notes.", "HSE06": 5.21, "DD-r²SCAN": 5.6, "HISS": 6.01, "r²SCAN": 4.33}, {"member": "Re_Al in α-Al₂O₃", "HSE06": 7.11, "DD-r²SCAN": 8.33, "HISS": 7.95, "r²SCAN": 6.33}], "agreement": {"margin": 0.03, "all methods": {"on_each_member's_sign": {"agree": 2, "disagree": 0}, "on_each_pair's_order": {"agree": 1, "disagree": 0}}, "DD-r²SCAN against HSE06": {"on_each_member's_sign": {"agree": 2, "disagree": 0}, "on_each_pair's_order": {"agree": 1, "disagree": 0}, "mean_difference": 0.805, "mean_absolute_difference_as_percent_of_the_mean_size": 13.1, "mean_absolute_difference_in_changes_between_members_as_percent_of_their_mean_size": 43.7}, "HISS against HSE06": {"on_each_member's_sign": {"agree": 2, "disagree": 0}, "on_each_pair's_order": {"agree": 1, "disagree": 0}, "mean_difference": 0.82, "mean_absolute_difference_as_percent_of_the_mean_size": 13.3, "mean_absolute_difference_in_changes_between_members_as_percent_of_their_mean_size": 2.1}, "r²SCAN against HSE06": {"on_each_member's_sign": {"agree": 2, "disagree": 0}, "on_each_pair's_order": {"agree": 1, "disagree": 0}, "mean_difference": -0.83, "mean_absolute_difference_as_percent_of_the_mean_size": 13.5, "mean_absolute_difference_in_changes_between_members_as_percent_of_their_mean_size": 5.3}}}, {"quantity": "the mean of the two charges' relaxation energies, in eV", "methods_and_checks": ["DFT, in supercells of 120 to 224 sites, with the screened hybrid HSE06, r²SCAN with 1/ε∞ of exact exchange (DD-r²SCAN), the middle-range hybrid HISS and plain r²SCAN. Each has its own band edges and its own curves, along the line between the two charges' minima. A small v is a vacancy. These missed their lab check: 20 in HSE06, mostly in GaN, were too large by 0.17 eV on average (53% of their mean), as an offset and not a factor, though changes within a host were good to 28%."], "members": [{"member": "Re_Hf in monoclinic HfO₂", "note": "-2 is never the stable charge. Its own record has further notes. HSE06's, DD-r²SCAN's, HISS's and r²SCAN's rest on an extended curve."}, {"member": "Re_Al in α-Al₂O₃", "HSE06": 1.19, "DD-r²SCAN": 1.23, "HISS": 1.24, "r²SCAN": 1.16}]}, {"quantity": "the classical barrier to capturing an electron, in eV, where the level is in the gap and the curves give one under 2.5", "methods_and_checks": ["DFT, in supercells of 120 to 224 sites, with the screened hybrid HSE06, r²SCAN with 1/ε∞ of exact exchange (DD-r²SCAN), the middle-range hybrid HISS and plain r²SCAN. Each has its own band edges and its own curves, along the line between the two charges' minima. A small v is a vacancy. These missed their lab check: half of 16 in HSE06 were 0.12 to 2.3 eV where the measured activation energy is under 0.09, so a high one doesn't show that the real capture is slow."], "members": [{"member": "Re_Hf in monoclinic HfO₂", "note": "-2 is never the stable charge. Its own record has further notes. HSE06's, DD-r²SCAN's and HISS's rest on an extended curve."}, {"member": "Re_Al in α-Al₂O₃", "HSE06": 0.01, "DD-r²SCAN": 0.08, "HISS": 0.01, "r²SCAN": 0.02}]}]}